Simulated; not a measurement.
{"formula": "In2ZrF6", "space_group": "C2/m", "property": "relaxed structure and formation energy", "method": {"name": "r²SCAN+rVV10", "program": "dft", "known_error": "On layered crystals in our tests, it missed measured formation enthalpies by 0.08 eV per atom and volumes by 1.9% on average; but in 131 F-rich crystals, r²SCAN+rVV10, mostly without a U, made every volume smaller than the measured one, by 6% on average. Its competing phases and elements may have used any of our builds. Put on one zero, their energies agreed within 0.13 meV per atom in nine of ten, but about one magnetic run in fifty ended in another state."}, "notes": ["The hull is built from a list of measured and predicted phases of these elements, in the same method. Most of those were relaxed by a learned potential and then loosely by DFT, which in a few left the potential's cell as it was.", "In our tests the cohesive energies of 22 transition metals missed by 0.4 eV per atom on average, and a compound carries its elements' errors in proportion.", "A label such as F1 counts that element's sites, in the structure's order.", "The formation energy is relative to fcc In, ω-Zr (lower in r²SCAN+rVV10 than its usual form) and F₂ molecules.", "Our list of phases has no other structure of this formula, so none was compared.", "The gap of a halide in r²SCAN+rVV10 is typically 25 to 35% too narrow, by our tests."], "caution": "Some of these results are doubtful; see the notes after them.", "values": {"formation_energy_eV_per_atom": -3.047, "energy_above_hull_meV_per_atom": 68, "cohesive_energy_eV_per_atom": 4.89, "band_gap_eV": 2.69, "gap_is_direct": false, "least_direct_gap_eV": 3.11, "density_g_per_cm3": 4.41, "volume_Å3_per_atom": 18.21, "magnetic_order": "none", "dimensions_of_bonding": 2, "is_polar": false, "nearest_neighbours_Å": {"Zr–F": 2.0, "In–F": 2.49}, "neighbours": {"In": "4 F (1 at 2.49, 2 at 2.50 and 1 at 2.58 Å) [InF₄, all to one side, with angles of 66, 72, 79 and 143°]", "Zr": "6 F (4 at 2.00 and 2 at 2.04 Å) [ZrF₆ octahedron]", "F1": "1 Zr at 2.04 Å and 2 In at 2.49 and 2.58 Å", "F2": "1 Zr at 2.00 Å and 1 In at 2.50 Å (Zr–F–In 149°)"}, "shortest_distances_of_other_pairs_Å": {"In–In": 3.42, "In–Zr": 3.84}, "lowest_mixture_of_other_formulas": [{"formula": "InZr3F15", "space_group": "R-3c", "share_of_atoms": 0.704, "formation_energy_eV_per_atom": -3.829, "structure_is_from": "the Materials Project"}, {"formula": "InF2", "space_group": "C2/c", "share_of_atoms": 0.167, "formation_energy_eV_per_atom": -2.52, "structure_is_from": "Alexandria"}, {"formula": "In", "share_of_atoms": 0.13}], "energy_above_that_mixture_meV_per_atom": 68}, "structure": {"cell": {"a": 6.785, "b": 7.546, "c": 6.791, "beta": 109.5}, "sites": [["In", "4i", 0.3603, 0, 0.6683], ["Zr", "2a", 0, 0, 0], ["F", "4i", 0.3088, 0, 0.0281], ["F", "8j", 0.0492, 0.1864, 0.2216]], "relaxed_in": "r²SCAN+rVV10", "before_relaxation": {"source": "a calculated one from the Alexandria database", "space_group": "C2/m", "cell": {"a": 7.305, "b": 7.92, "c": 6.842, "beta": 112.43}, "sites": [["In", "4i", 0.3671, 0, 0.6711], ["Zr", "2a", 0, 0, 0], ["F", "4i", 0.2867, 0, 0.0079], ["F", "8j", 0.0766, 0.1793, 0.2309]]}}, "notes_on_the_results": {"notes": ["A learned potential took the relaxation's first steps, and DFT finished it. Its relaxation looked for no distortion of lower symmetry, except any that an order of spins or orbitals brings. A separate calculation of its harmonic phonons, in the same method, gave an imaginary mode. That may mean that the crystal would distort at 0 K. These values are for the structure as given.", "Through its 4 F, In shares an edge with 1 In, and corners with 4 Zr. Through its 6 F, Zr shares corners with 8 In.", "The strongest bonds, judged by their lengths, form layers, and the shortest contact between those is In–F at 3.37 Å.", "No moments survive from a start with parallel spins.", "The band gap is indirect, from Γ to a point near k = (0.01, 0.76, 0.49). The least direct gap lies at the zone-boundary point k = (0, 1, 0). Here k is in the reciprocal axes of the conventional cell."]}, "run_times": {"relaxation_and_ground_state": ["The learned potential PET-MAD, first guess at the structure, which DFT may not use (9 atoms): 15 s on 4 vCPUs (AMD EPYC).", "r²SCAN+rVV10 single point (9 atoms, 63 k-points, spin-polarised): 14 s on 4 vCPUs (AMD EPYC).", "r²SCAN+rVV10 relaxation, 2 runs (9 atoms): 7 s (240 k-points, 2 steps) and 12 s (63 k-points, 9 steps) on 16 vCPUs (AMD EPYC).", "r²SCAN+rVV10 single point with band energies (9 atoms, 63 k-points, bands at 136 k-points): 6 s on 16 vCPUs (AMD EPYC).", "r²SCAN+rVV10 single point with band energies, 2 runs (9 atoms, 63 k-points): 13 s (bands at 61 k-points) and 13 s (bands at 30 k-points) on 4 vCPUs (AMD EPYC).", "Together these used 10 vCPU-minutes."]}}